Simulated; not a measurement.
{"series": "on several surfaces: first HfCl₄ binds at X–H and loses Cl as HCl; and in this step the radical OH replaces the grafted group's Cl, which leaves as a radical", "what_changes": "the surface", "about": "These values are gathered from the members' own records, and the series may have further members that aren't given here. A pair of members is compared in the methods that have both. The methods disagree on it if two put it in opposite orders, each by more than any stated margin, and it's otherwise too close to tell if one is within that margin. Signs are counted likewise. A percentage is null where the mean size is within the margin. Agreement between methods doesn't show that they're right.", "quantities": [{"quantity": "the reaction energy, in eV", "methods_and_checks": ["Plane-wave PAW DFT on slabs in the DFT code, with no zero-point terms. A learned potential proposed the structures, r²SCAN+rVV10 converged them, and any other method is a single point on those. This sort of step hasn't been checked against measurements. Where 17 of our saddles' energies from the gas were set against experiments, mostly for small molecules on silicon and metals, r²SCAN+rVV10 was off by 0.38 eV on average (70% of their mean size), and too low in 16. On the same structures the error was 0.30 eV (55%) in rev-vdW-DF2, 0.28 eV (51%) in RPBE. RPBE has no dispersion term, so can put a state that dispersion binds, as it does a large adsorbed molecule, far too high. The methods' agreement is therefore also counted without it."], "members": [{"member": "hydroxylated monoclinic HfO₂(-111), with 2.3 terminal OH and 2.3 bridging OH per nm²", "r²SCAN+rVV10": -0.82, "HSE06-D3(BJ)": -0.75, "rev-vdW-DF2": -0.95, "RPBE": -0.88, "ωB97M-V": -0.89}, {"member": "α-cristobalite SiO₂(101) with 4.9 single silanols per nm²", "note": "Its own record lists a doubt.", "r²SCAN+rVV10": -0.44, "HSE06-D3(BJ)": -0.42, "rev-vdW-DF2": -0.6, "RPBE": -0.5}], "agreement": {"margin": 0.03, "all methods but RPBE": {"on_each_member's_sign": {"agree": 2, "disagree": 0}, "on_each_pair's_order": {"agree": 1, "disagree": 0}}, "all methods": {"on_each_member's_sign": {"agree": 2, "disagree": 0}, "on_each_pair's_order": {"agree": 1, "disagree": 0}}, "HSE06-D3(BJ) against r²SCAN+rVV10": {"on_each_member's_sign": {"agree": 2, "disagree": 0}, "on_each_pair's_order": {"agree": 1, "disagree": 0}, "mean_difference": 0.045, "mean_absolute_difference_as_percent_of_the_mean_size": 7.1, "mean_absolute_difference_in_changes_between_members_as_percent_of_their_mean_size": 13.2}, "rev-vdW-DF2 against r²SCAN+rVV10": {"on_each_member's_sign": {"agree": 2, "disagree": 0}, "on_each_pair's_order": {"agree": 1, "disagree": 0}, "mean_difference": -0.145, "mean_absolute_difference_as_percent_of_the_mean_size": 23.0, "mean_absolute_difference_in_changes_between_members_as_percent_of_their_mean_size": 7.9}, "RPBE against r²SCAN+rVV10": {"on_each_member's_sign": {"agree": 2, "disagree": 0}, "on_each_pair's_order": {"agree": 1, "disagree": 0}, "mean_difference": -0.06, "mean_absolute_difference_as_percent_of_the_mean_size": 9.5, "mean_absolute_difference_in_changes_between_members_as_percent_of_their_mean_size": 0.0}}}]}